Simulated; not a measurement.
{"formula": "AgInTeS", "space_group": "Cc", "property": "doping limits", "method": {"name": "r²SCAN+rVV10 supercells of the charged native defects, at one k-point, corrected for their size, and set against HSE06's band edges", "program": "VASP 6.6.1, with our DFT code for the band edges and the permittivity, and pydefect 0.10.1 for the correction", "known_error": "Where two crystals' limits differed by 0.75 eV or more, the one with the lower value had reached the higher measured carrier density in 26 of 26 p-type pairs, mostly against three oxides, and 36 of 47 n-type ones, and in wide gaps the limits can be too hopeful by 0.7 eV or more."}, "notes": ["The limits are from vacancies of Ag, In, Te and S; interstitial Ag, In, Te and S; the antisites S on Ag, S on In, Te on Ag, Te on In, Ag on S, Ag on Te, In on S, In on Te, In on Ag and Ag on In. Net charges are in brackets, with any spin. With its electrons paired, each is taken at its usual charges, or, if it has none, at growing charges of both signs, up to one that is too great for it, and beyond 4 only as far as its ions' full charges lead. Unpaired electrons are tried where one of those states has a level for them. A listed state needn't be the defect's stable one anywhere in the gap, and at a high charge may include carriers that the host traps beside it. The supercell has 48 atoms, and its images lie 11.4 Å apart. There, at one mean-value k-point, away from Γ, VASP relaxed 92 defect structures with PBEsol, and then, with r²SCAN+rVV10, each defect's best at each charge that it held. A relaxation stops, often at its first step in the second functional, once it is predicted to gain under 4 meV more in the first or 8 meV in the second, and that gain is counted. One that runs out of steps may have up to 50 meV left. The size correction (after Kumagai and Oba) uses a static permittivity of 10.8 to 12.1 by axis.", "A limit is the Fermi level at which the first of these native defects costs nothing, and says nothing of whether a dopant dissolves or is shallow.", "The remaining notes are on the crystal's structure and ground state.", "r²SCAN+rVV10 puts Cu's and Ag's filled d levels too high, so such a compound's gap is typically 0.6 to 1.1 eV too narrow, and can close."], "values": {"host_band_gap_eV": 1.15, "p_type_limit_above_valence_band_eV": 0.13, "n_type_limit_below_conduction_band_eV": 0.07, "growth_for_these_limits": "the best for each doping"}, "structure": {"cell": {"a": 8.691, "b": 8.729, "c": 7.32, "beta": 124.99}, "sites": [["Ag", "4a", 0, 0.1568, 0], ["In", "4a", 0.0345, 0.3861, 0.5001], ["Te", "4a", 0.1433, 0.1172, 0.7469], ["S", "4a", 0.1464, 0.3856, 0.2531]], "relaxed_in": "r²SCAN+rVV10", "starting_structure": "a calculated one from the Open Quantum Materials Database"}, "ground_state": {"method": "r²SCAN+rVV10", "program": "our DFT code", "energy_above_hull_meV_per_atom": 34, "magnetic_order": "none"}, "repeats": [{"of": "the study of doping limits", "report": ["With r²SCAN+rVV10, our DFT code recomputed the defects that set a limit in VASP, or come within 0.15 eV of that, on VASP's structures, with its own PAW files and elemental energies. The conditions of growth, the permittivity and HSE06's shift of the band edges weren't recomputed. Our DFT code's orbitals weren't examined, so VASP's runs decide which states count, and which of them move with a band edge. VASP's values are in brackets. Counted from its band edge into the gap, the p-type limit is 0.15 eV (0.13) and the n-type limit is 0.06 eV (0.07)."], "run_times": {"this_calculation": ["Our DFT code, r²SCAN+rVV10 single point, 3 runs (1 k-point): from 24 s (48 atoms) to 32 s (48 atoms, charged cell) on 4 vCPUs (Intel Xeon), summing to 81 s.", "pydefect, finite-size charge corrections, 2 runs: 1 to 3 s each on 4 vCPUs (AMD EPYC).", "Our DFT code, r²SCAN+rVV10 single point with band energies (8 atoms, 80 k-points, bands at 4 k-points): 16 s on 4 vCPUs (Intel Xeon).", "Together these used 6.7 vCPU-minutes."]}}], "notes_on_the_results": {"notes": ["Aligned by the mean electrostatic potential, HSE06's valence-band top lies 0.32 eV below r²SCAN+rVV10's, and its conduction-band bottom 0.19 eV above r²SCAN+rVV10's, whose gap is 0.64 eV with the supercell's settings. These values leave out spin–orbit coupling, which narrows the ground state's gap by 0.05 eV. The chemical potentials are bounded by the crystal's competing phases, calculated in our DFT code with r²SCAN+rVV10 at 0 K. Any lower form of its own formula is ignored. These energies put the crystal 34 meV per atom above its competing phases of other formulas, so it is taken as level with them, which narrows the chemical potentials' range or fixes them.", "p-type limit: 0.13 eV, counted from the valence-band top into the gap. With the Fermi level there, In on Ag (2+) costs nothing. By HSE06's edges that is too near the edge to tell whether p-type doping is hindered. This is with chemical potentials, counted from the elements at 0 K, of −0.12 eV for Ag, −1.18 eV for In, 0.00 eV for Te and −0.53 eV for S, in equilibrium with elemental Te, solid Ag₂Te from the Materials Project, solid AgIn₅S₈ from the Materials Project and solid AgInTe₂ from the Materials Project.", "In that growth, with the Fermi level at the valence-band top, the formation energies, in the order in which the donors would pin it, are −0.25 eV for In on Ag (2+), 0.35 eV for interstitial Ag (+), 1.64 eV for interstitial In (3+), 1.16 eV for Te on Ag (2+, spin 1/2), 1.83 eV for Te on Ag (3+), 1.41 eV for interstitial In (2+, spin 1/2), 1.51 eV for the S vacancy (2+), 1.52 eV for the Te vacancy (2+), 0.78 eV for In on Ag (+, spin 1/2), 2.37 eV for In on S (3+), 2.39 eV for Ag on Te (3+), 2.41 eV for In on Te (3+), 0.94 eV for Te on Ag (+), 1.18 eV for Te on In (+), 2.53 eV for In on S (2+, spin 1/2), 2.54 eV for Ag on Te (2+, spin 1/2), 2.54 eV for In on Te (2+, spin 1/2), 1.45 eV for Ag on S (+), 1.54 eV for interstitial In (+), 1.68 eV for Ag on Te (+), 1.69 eV for S on Ag (+), 2.24 eV for In on S (+), 2.46 eV for In on Te (+), 2.46 eV for the Te vacancy (+, spin 1/2), 2.52 eV for the S vacancy (+, spin 1/2) and 2.68 eV for S on In (+). Where a defect costs more at a greater charge, by these energies it never takes that charge with the Fermi level in the gap. In on Ag (2+) has 2 S at 2.52 Å and 2 Te at 2.81 Å, where Ag had 2 S at 2.52 to 2.55 Å and 2 Te at 2.78 to 2.82 Å.", "n-type limit: 0.07 eV, counted from the conduction-band bottom into the gap. With the Fermi level there, the Ag vacancy (−) costs nothing. By HSE06's edges that is too near the edge to tell whether n-type doping is hindered. This is with chemical potentials, counted from the elements at 0 K, of 0.00 eV for Ag, −0.81 eV for In, −0.24 eV for Te and −0.77 eV for S, in equilibrium with elemental Ag, solid Ag₂Te from the Materials Project, solid AgIn₅S₈ from the Materials Project and solid AgInTe₂ from the Materials Project.", "In that growth, with the Fermi level at the conduction-band bottom, the formation energies, in the order in which the acceptors would pin it, are −0.07 eV for the Ag vacancy (−), 0.56 eV for Ag on In (2−), 1.56 eV for the In vacancy (3−), 1.34 eV for the S vacancy (2−), 1.50 eV for the In vacancy (2−, spin 1/2), 0.79 eV for Ag on In (−, spin 1/2), 2.24 eV for the Te vacancy (2−), 1.13 eV for the S vacancy (−, spin 1/2), 2.31 eV for interstitial S (2−), 3.47 eV for Ag on Te (3−), 2.82 eV for Ag on Te (2−, spin 1/2), 4.68 eV for In on S (3−), 1.61 eV for Ag on S (−), 3.27 eV for interstitial Te (2−), 3.31 eV for In on Te (2−, spin 1/2), 3.47 eV for In on S (2−, spin 1/2), 1.86 eV for Ag on Te (−), 1.91 eV for the Te vacancy (−, spin 1/2), 2.32 eV for interstitial S (−, spin 1/2), 2.37 eV for In on Te (−), 2.40 eV for In on S (−) and 2.96 eV for interstitial Te (−, spin 1/2). Where a defect costs more at a greater charge, by these energies it never takes that charge with the Fermi level in the gap. For Ag on S (3−) and a lower form of Ag on Te (3−) there is only a rough estimate from PBEsol, by which each would pin the Fermi level later. Around the Ag vacancy (−), its 2 nearest S (at first 2.52 to 2.55 Å away) move about 0.1 Å inwards, and its 2 nearest Te (at first 2.78 to 2.82 Å away) move about 0.25 Å inwards.", "S on Ag (3+), S on Ag (2+), S on In (3+), S on In (2+), Te on In (3+), Te on In (2+), Ag on S (3+), Ag on S (2+), In on S (5+), In on S (4+), In on Te (5+) and In on Te (4+) are left out, since each doesn't hold that charge here, and takes electrons from the valence band or from distant atoms. Interstitial Te (3−) and In on Te (3−) are left out, since each doesn't hold that charge here, and gives electrons to the conduction band or to distant atoms. Whether a defect holds a charge was tested only in PBEsol or r²SCAN, so a state that is left out might be held with the Fermi level between r²SCAN's band edge and HSE06's. Both limits lie beyond r²SCAN's own band edges, so such a state could pin the Fermi level sooner. A hole or an electron in a wide orbital that is made of a band's own states is taken to move with that band's edge from r²SCAN to HSE06. The formation energies above include that change, which is 0.32 eV for In on S (2+, spin 1/2), 0.19 eV for Ag on Te (2−, spin 1/2), 0.38 eV for In on S (3−), 0.19 eV for In on S (2−, spin 1/2) and 0.19 eV for In on Te (2−, spin 1/2)."]}, "run_times": {"this_property": ["Our DFT code, r²SCAN single point, 2 runs (8 atoms): 7 s (45 k-points) and 15 s (180 k-points) on 4 vCPUs (AMD EPYC).", "Our DFT code, r²SCAN single point with band energies (8 atoms, 5×5×5 k-mesh, bands at 171 k-points): 21 s on 16 vCPUs (AMD EPYC).", "Our DFT code, r²SCAN single point with band energies (8 atoms, 5×5×5 k-mesh, bands at 5 k-points): 23 s on 4 vCPUs (AMD EPYC).", "Our DFT code, HSE06 single point with band energies (8 atoms, 75 k-points, bands at 1 k-point): 2.2 min on 16 vCPUs (AMD EPYC).", "Our DFT code, HSE06 single point (8 atoms, 75 k-points): 1.8 min on 16 vCPUs (AMD EPYC).", "Our DFT code, r²SCAN single point with band energies (8 atoms, 80 k-points, bands at 4 k-points): 12 s on 4 vCPUs (AMD EPYC).", "Our DFT code, r²SCAN DFPT Γ-point phonons, permittivity and Born charges with their ground state (8 atoms, 180 k-points, further k-points of its own for the field's response): 2.6 min on 16 vCPUs (AMD EPYC).", "pydefect, finite-size charge corrections, 141 runs: 2 to 4 s each on 4 vCPUs, summing to 4.9 min.", "Its runs, timed or not, include those on the perfect crystal, and any on an element, but not those behind its hull of competing phases."]}}